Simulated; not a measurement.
{"series": "Ions by the loss of O from Mo(O)X, in the gas", "what_changes": "the ligand X", "about": "These values are gathered from the members' own records, and the series may have further members that aren't given here. A pair of members is compared in the methods that have both. The methods disagree on it if two put it in opposite orders, each by more than any stated margin, and it's otherwise too close to tell if one is within that margin. Signs are counted likewise. A percentage is null where the mean size is within the margin. Agreement between methods doesn't show that they're right.", "quantities": [{"quantity": "the threshold at 0 K of dissociative attachment, with the electron on what is lost, in eV", "methods_and_checks": ["A threshold is the least energy that an electron has to bring for the parts at rest, with no barrier or resonance calculated, and a negative one means that the step gives out energy. Single points in PySCF, in a triple-zeta basis with diffuse functions (quadruple zeta for CCSD(T)), on ωB97X-D3(BJ) structures, with a shared spin–orbit shift and, unless the value is vertical, zero-point energy. A member may never have been made. Each ion has the lowest form that any start reached. Other isomers weren't searched for, and may lie lower. Thresholds of attachment aren't checked against measurements."], "members": [{"member": "e⁻ + Mo(O)H → MoH + O⁻ (X = H)", "ωB97M-V": 4.33, "PBE0-D3(BJ)": 4.25, "r²SCAN-D4": 4.43, "B2GP-PLYP-D3(BJ)": 4.69, "CCSD(T)": 4.59}, {"member": "e⁻ + Mo(O)Me → MoMe + O⁻ (X = Me)", "ωB97M-V": 4.51, "PBE0-D3(BJ)": 4.43, "r²SCAN-D4": 4.6, "B2GP-PLYP-D3(BJ)": 4.86, "CCSD(T)": 4.77}, {"member": "e⁻ + Mo(O)Et → MoEt + O⁻ (X = Et)", "ωB97M-V": 4.57, "PBE0-D3(BJ)": 4.49, "r²SCAN-D4": 4.67, "B2GP-PLYP-D3(BJ)": 4.9, "CCSD(T)": 4.82}, {"member": "e⁻ + MoOF → MoF + O⁻ (X = F)", "note": "ωB97M-V is 0.38 eV from CCSD(T) for this value, so the main value is unsure.", "ωB97M-V": 4.85, "PBE0-D3(BJ)": 4.86, "r²SCAN-D4": 5.03, "B2GP-PLYP-D3(BJ)": 5.29, "CCSD(T)": 5.23}, {"member": "e⁻ + MoOCl → MoCl + O⁻ (X = Cl)", "note": "ωB97M-V is 0.39 eV from CCSD(T) for this value, so the main value is unsure.", "ωB97M-V": 4.59, "PBE0-D3(BJ)": 4.59, "r²SCAN-D4": 4.8, "B2GP-PLYP-D3(BJ)": 5.03, "CCSD(T)": 4.97}, {"member": "e⁻ + MoOBr → MoBr + O⁻ (X = Br)", "note": "ωB97M-V is 0.39 eV from CCSD(T) for this value, so the main value is unsure.", "ωB97M-V": 4.52, "PBE0-D3(BJ)": 4.53, "r²SCAN-D4": 4.75, "B2GP-PLYP-D3(BJ)": 4.97, "CCSD(T)": 4.91}, {"member": "e⁻ + MoO(NH2) → Mo(NH2) + O⁻ (X = NH2, amido)", "note": "Mo(NH2) keeps 1 imaginary mode, of up to 197i cm⁻¹, which pushing the atoms that way didn't remove.", "ωB97M-V": 4.95, "PBE0-D3(BJ)": 4.95, "r²SCAN-D4": 5.14, "B2GP-PLYP-D3(BJ)": 5.38, "CCSD(T)": 5.29}, {"member": "e⁻ + MoO(NMe2) → Mo(NMe2) + O⁻ (X = NMe2, dimethylamido)", "note": "ωB97M-V is 0.36 eV from CCSD(T) for this value, so the main value is unsure.", "ωB97M-V": 5.08, "PBE0-D3(BJ)": 5.08, "r²SCAN-D4": 5.29, "B2GP-PLYP-D3(BJ)": 5.53, "CCSD(T)": 5.44}, {"member": "e⁻ + MoO(OH) → Mo(OH) + O⁻ (X = OH, hydroxo)", "note": "ωB97M-V is 0.35 eV from CCSD(T) for this value, so the main value is unsure.", "ωB97M-V": 5.03, "PBE0-D3(BJ)": 5.03, "r²SCAN-D4": 5.19, "B2GP-PLYP-D3(BJ)": 5.47, "CCSD(T)": 5.39}, {"member": "e⁻ + MoO(OMe) → Mo(OMe) + O⁻ (X = OMe, methoxo)", "note": "ωB97M-V is 0.36 eV from CCSD(T) for this value, so the main value is unsure.", "ωB97M-V": 5.14, "PBE0-D3(BJ)": 5.13, "r²SCAN-D4": 5.29, "B2GP-PLYP-D3(BJ)": 5.58, "CCSD(T)": 5.5}, {"member": "e⁻ + MoO(OEt) → Mo(OEt) + O⁻ (X = OEt, ethoxo)", "note": "ωB97M-V is 0.35 eV from CCSD(T) for this value, so the main value is unsure.", "ωB97M-V": 5.16, "PBE0-D3(BJ)": 5.14, "r²SCAN-D4": 5.3, "B2GP-PLYP-D3(BJ)": 5.59, "CCSD(T)": 5.51}, {"member": "e⁻ + MoO(acac) → Mo(acac) + O⁻ (X = acac, acetylacetonato)", "note": "The methods disagree on the spin of Mo(acac): the quartet is lower in PBE0-D3(BJ) and r²SCAN-D4, by up to 0.12 eV. The relaxed Mo(acac) is taken as the sextet in every method. The quartet of MoO(acac) lies too close to its doublet to be sure of its spin.", "ωB97M-V": 5.66, "PBE0-D3(BJ)": 5.65, "r²SCAN-D4": 5.81, "B2GP-PLYP-D3(BJ)": 6.12}, {"member": "e⁻ + MoO(Me-amd) → Mo(Me-amd) + O⁻ (X = Me-amd, N,N'-dimethylacetamidinato)", "ωB97M-V": 5.6, "PBE0-D3(BJ)": 5.61, "r²SCAN-D4": 5.75, "B2GP-PLYP-D3(BJ)": 6.02, "CCSD(T)": 5.89}], "agreement": {"margin": 0.05, "all methods": {"on_each_member's_sign": {"agree": 13, "disagree": 0}, "on_each_pair's_order": {"agree": 67, "disagree": 0, "too_close_to_tell": 11}}, "PBE0-D3(BJ) against ωB97M-V": {"on_each_member's_sign": {"agree": 13, "disagree": 0}, "on_each_pair's_order": {"agree": 71, "disagree": 0, "too_close_to_tell": 7}, "mean_difference": -0.0192, "mean_absolute_difference_as_percent_of_the_mean_size": 0.5, "mean_absolute_difference_in_changes_between_members_as_percent_of_their_mean_size": 7.6}, "r²SCAN-D4 against ωB97M-V": {"on_each_member's_sign": {"agree": 13, "disagree": 0}, "on_each_pair's_order": {"agree": 69, "disagree": 0, "too_close_to_tell": 9}, "mean_difference": 0.158, "mean_absolute_difference_as_percent_of_the_mean_size": 3.2, "mean_absolute_difference_in_changes_between_members_as_percent_of_their_mean_size": 10.9}, "B2GP-PLYP-D3(BJ) against ωB97M-V": {"on_each_member's_sign": {"agree": 13, "disagree": 0}, "on_each_pair's_order": {"agree": 71, "disagree": 0, "too_close_to_tell": 7}, "mean_difference": 0.418, "mean_absolute_difference_as_percent_of_the_mean_size": 8.5, "mean_absolute_difference_in_changes_between_members_as_percent_of_their_mean_size": 9.2}, "CCSD(T) against ωB97M-V": {"on_each_member's_sign": {"agree": 12, "disagree": 0}, "on_each_pair's_order": {"agree": 60, "disagree": 0, "too_close_to_tell": 6}, "mean_difference": 0.332, "mean_absolute_difference_as_percent_of_the_mean_size": 6.8, "mean_absolute_difference_in_changes_between_members_as_percent_of_their_mean_size": 13.8}}}, {"quantity": "the threshold at 0 K of dissociative ionisation, in eV", "methods_and_checks": ["A threshold is the least energy that an electron has to bring for the parts at rest, with no barrier or resonance calculated, and a negative one means that the step gives out energy. Single points in PySCF, in a triple-zeta basis with diffuse functions (quadruple zeta for CCSD(T)), on ωB97X-D3(BJ) structures, with a shared spin–orbit shift and, unless the value is vertical, zero-point energy. A member may never have been made. Each ion has the lowest form that any start reached. Other isomers weren't searched for, and may lie lower. The check that follows covers only the members that are marked as within it. On 16 measured thresholds of dissociative ionisation (of halomethanes, three hydrides and three carbonyls), ωB97M-V is off by a mean of 0.25 eV (2.1%), which passes the limit of 3% that was set beforehand, as do its trends."], "members": [{"member": "e⁻ + Mo(O)H → MoH⁺ + O + 2 e⁻ (X = H)", "note": "CCSD(T) is unsure, since its triples move it by 0.76 eV for this value.", "ωB97M-V": 13.28, "PBE0-D3(BJ)": 13.33, "r²SCAN-D4": 13.84, "B2GP-PLYP-D3(BJ)": 13.63, "CCSD(T)": 13.63}, {"member": "e⁻ + Mo(O)Me → MoMe⁺ + O + 2 e⁻ (X = Me)", "note": "ωB97M-V is 0.39 eV from CCSD(T) for this value, so the main value is unsure. CCSD(T) is unsure, since its triples move it by 0.75 eV for this value.", "ωB97M-V": 13.13, "PBE0-D3(BJ)": 13.15, "r²SCAN-D4": 13.64, "B2GP-PLYP-D3(BJ)": 13.48, "CCSD(T)": 13.52}, {"member": "e⁻ + Mo(O)Et → MoEt⁺ (rearranged) + O + 2 e⁻ (X = Et)", "note": "MoEt⁺ has 1 new Mo–C contact at a bonding distance (2.40 Å) and 1 new Mo–H contact at a bonding distance (1.95 Å). So this value isn't comparable with an intact ion's. CCSD(T) is unsure, since its triples move it by 0.71 eV for this value.", "ωB97M-V": 12.54, "PBE0-D3(BJ)": 12.51, "r²SCAN-D4": 12.93, "B2GP-PLYP-D3(BJ)": 12.87, "CCSD(T)": 12.87}, {"member": "e⁻ + MoOF → MoF⁺ + O + 2 e⁻ (X = F)", "note": "ωB97M-V is 0.45 eV from CCSD(T) for this value, so the main value is unsure. CCSD(T) is unsure, since its triples move it by 0.75 eV for this value.", "ωB97M-V": 14.18, "PBE0-D3(BJ)": 14.27, "r²SCAN-D4": 14.78, "B2GP-PLYP-D3(BJ)": 14.57, "CCSD(T)": 14.63}, {"member": "e⁻ + MoOCl → MoCl⁺ + O + 2 e⁻ (X = Cl)", "note": "ωB97M-V is 0.46 eV from CCSD(T) for this value, so the main value is unsure. CCSD(T) is unsure, since its triples move it by 0.74 eV for this value.", "ωB97M-V": 14.05, "PBE0-D3(BJ)": 14.1, "r²SCAN-D4": 14.6, "B2GP-PLYP-D3(BJ)": 14.44, "CCSD(T)": 14.5}, {"member": "e⁻ + MoOBr → MoBr⁺ + O + 2 e⁻ (X = Br)", "note": "ωB97M-V is 0.46 eV from CCSD(T) for this value, so the main value is unsure. CCSD(T) is unsure, since its triples move it by 0.73 eV for this value.", "ωB97M-V": 13.95, "PBE0-D3(BJ)": 13.98, "r²SCAN-D4": 14.48, "B2GP-PLYP-D3(BJ)": 14.33, "CCSD(T)": 14.4}, {"member": "e⁻ + MoO(NH2) → Mo(NH2)⁺ + O + 2 e⁻ (X = NH2, amido)", "note": "CCSD(T) is unsure, since its triples move it by 0.65 eV for this value.", "ωB97M-V": 13.17, "PBE0-D3(BJ)": 13.08, "r²SCAN-D4": 13.41, "B2GP-PLYP-D3(BJ)": 13.48, "CCSD(T)": 13.4}, {"member": "e⁻ + MoO(NMe2) → Mo(NMe2)⁺ + O + 2 e⁻ (X = NMe2, dimethylamido)", "note": "CCSD(T) is unsure, since its triples move it by 0.67 eV for this value.", "ωB97M-V": 12.69, "PBE0-D3(BJ)": 12.54, "r²SCAN-D4": 12.84, "B2GP-PLYP-D3(BJ)": 13.04, "CCSD(T)": 12.9}, {"member": "e⁻ + MoO(OH) → Mo(OH)⁺ + O + 2 e⁻ (X = OH, hydroxo)", "note": "ωB97M-V is 0.46 eV from CCSD(T) for this value, so the main value is unsure. CCSD(T) is unsure, since its triples move it by 0.73 eV for this value.", "ωB97M-V": 13.9, "PBE0-D3(BJ)": 13.97, "r²SCAN-D4": 14.44, "B2GP-PLYP-D3(BJ)": 14.3, "CCSD(T)": 14.36}, {"member": "e⁻ + MoO(OMe) → Mo(OMe)⁺ + O + 2 e⁻ (X = OMe, methoxo)", "note": "CCSD(T) is unsure, since its triples move it by 0.61 eV for this value.", "ωB97M-V": 13.71, "PBE0-D3(BJ)": 13.67, "r²SCAN-D4": 13.96, "B2GP-PLYP-D3(BJ)": 13.99, "CCSD(T)": 13.99}, {"member": "e⁻ + MoO(OEt) → Mo(OEt)⁺ + O + 2 e⁻ (X = OEt, ethoxo)", "ωB97M-V": 13.63, "PBE0-D3(BJ)": 13.56, "r²SCAN-D4": 13.84, "B2GP-PLYP-D3(BJ)": 13.88, "CCSD(T)": 13.89}, {"member": "e⁻ + MoO(acac) → Mo(acac)⁺ + O + 2 e⁻ (X = acac, acetylacetonato)", "note": "The quartet of MoO(acac) lies too close to its doublet to be sure of its spin.", "ωB97M-V": 12.44, "PBE0-D3(BJ)": 12.32, "r²SCAN-D4": 12.66, "B2GP-PLYP-D3(BJ)": 12.74}, {"member": "e⁻ + MoO(Me-amd) → Mo(Me-amd)⁺ + O + 2 e⁻ (X = Me-amd, N,N'-dimethylacetamidinato)", "note": "CCSD(T) is unsure, since its triples move it by 0.66 eV for this value.", "ωB97M-V": 12.26, "PBE0-D3(BJ)": 12.15, "r²SCAN-D4": 12.51, "B2GP-PLYP-D3(BJ)": 12.5, "CCSD(T)": 12.55}], "agreement": {"margin": 0.05, "all methods": {"on_each_member's_sign": {"agree": 13, "disagree": 0}, "on_each_pair's_order": {"agree": 74, "disagree": 1, "too_close_to_tell": 3}}, "PBE0-D3(BJ) against ωB97M-V": {"on_each_member's_sign": {"agree": 13, "disagree": 0}, "on_each_pair's_order": {"agree": 75, "disagree": 0, "too_close_to_tell": 3}, "mean_difference": -0.0231, "mean_absolute_difference_as_percent_of_the_mean_size": 0.5, "mean_absolute_difference_in_changes_between_members_as_percent_of_their_mean_size": 12.2}, "r²SCAN-D4 against ωB97M-V": {"on_each_member's_sign": {"agree": 13, "disagree": 0}, "on_each_pair's_order": {"agree": 74, "disagree": 1, "too_close_to_tell": 3}, "mean_difference": 0.385, "mean_absolute_difference_as_percent_of_the_mean_size": 2.9, "mean_absolute_difference_in_changes_between_members_as_percent_of_their_mean_size": 24.6}, "B2GP-PLYP-D3(BJ) against ωB97M-V": {"on_each_member's_sign": {"agree": 13, "disagree": 0}, "on_each_pair's_order": {"agree": 76, "disagree": 0, "too_close_to_tell": 2}, "mean_difference": 0.332, "mean_absolute_difference_as_percent_of_the_mean_size": 2.5, "mean_absolute_difference_in_changes_between_members_as_percent_of_their_mean_size": 8.0}, "CCSD(T) against ωB97M-V": {"on_each_member's_sign": {"agree": 12, "disagree": 0}, "on_each_pair's_order": {"agree": 63, "disagree": 0, "too_close_to_tell": 3}, "mean_difference": 0.346, "mean_absolute_difference_as_percent_of_the_mean_size": 2.6, "mean_absolute_difference_in_changes_between_members_as_percent_of_their_mean_size": 14.7}}}, {"quantity": "the threshold at 0 K of dissociative attachment, with the electron on what remains, in eV", "methods_and_checks": ["A threshold is the least energy that an electron has to bring for the parts at rest, with no barrier or resonance calculated, and a negative one means that the step gives out energy. Single points in PySCF, in a triple-zeta basis with diffuse functions (quadruple zeta for CCSD(T)), on ωB97X-D3(BJ) structures, with a shared spin–orbit shift and, unless the value is vertical, zero-point energy. A member may never have been made. Each ion has the lowest form that any start reached. Other isomers weren't searched for, and may lie lower. Thresholds of attachment aren't checked against measurements."], "members": [{"member": "e⁻ + Mo(O)H → MoH⁻ + O (X = H)", "note": "The methods disagree on the spin of MoH⁻: the septet is lower in PBE0-D3(BJ) and r²SCAN-D4, by up to 0.05 eV. The relaxed MoH⁻ is taken as the quintet in every method. In the reference determinant of CCSD(T), MoH⁻ is a mixture of spins (⟨S²⟩ is 6.57, against 6.00 for a pure quintet), which makes CCSD(T) and B2GP-PLYP-D3(BJ) less sure.", "ωB97M-V": 5.27, "PBE0-D3(BJ)": 5.26, "r²SCAN-D4": 5.56, "B2GP-PLYP-D3(BJ)": 5.66, "CCSD(T)": 5.41}, {"member": "e⁻ + Mo(O)Me → MoMe⁻ + O (X = Me)", "note": "In the reference determinant of B2GP-PLYP-D3(BJ), MoMe⁻ is a mixture of spins (⟨S²⟩ is 6.60, against 6.00 for a pure quintet), which makes B2GP-PLYP-D3(BJ) less sure.", "ωB97M-V": 5.4, "PBE0-D3(BJ)": 5.44, "r²SCAN-D4": 5.73, "B2GP-PLYP-D3(BJ)": 5.78, "CCSD(T)": 5.53}, {"member": "e⁻ + Mo(O)Et → MoEt⁻ + O (X = Et)", "note": "In the reference determinant of B2GP-PLYP-D3(BJ), MoEt⁻ is a mixture of spins (⟨S²⟩ is 6.59, against 6.00 for a pure quintet), which makes B2GP-PLYP-D3(BJ) less sure.", "ωB97M-V": 5.46, "PBE0-D3(BJ)": 5.52, "r²SCAN-D4": 5.83, "B2GP-PLYP-D3(BJ)": 5.84, "CCSD(T)": 5.59}, {"member": "e⁻ + MoOF → MoF⁻ + O (X = F)", "note": "The methods disagree on the spin of MoF⁻: the septet is lower in r²SCAN-D4, by up to 0.07 eV. The relaxed MoF⁻ is taken as the quintet in every method.", "ωB97M-V": 5.44, "PBE0-D3(BJ)": 5.58, "r²SCAN-D4": 5.9, "B2GP-PLYP-D3(BJ)": 5.88, "CCSD(T)": 5.68}, {"member": "e⁻ + MoOCl → MoCl⁻ + O (X = Cl)", "note": "CCSD(T) is unsure, since its triples move it by 0.72 eV for this value. The quintet of MoCl⁻ lies too close to its septet to be sure of its spin.", "ωB97M-V": 4.93, "PBE0-D3(BJ)": 4.82, "r²SCAN-D4": 5.11, "B2GP-PLYP-D3(BJ)": 5.33, "CCSD(T)": 5.13}, {"member": "e⁻ + MoOBr → MoBr⁻ + O (X = Br)", "note": "CCSD(T) is unsure, since its triples move it by 0.74 eV for this value.", "ωB97M-V": 4.75, "PBE0-D3(BJ)": 4.64, "r²SCAN-D4": 4.94, "B2GP-PLYP-D3(BJ)": 5.15, "CCSD(T)": 4.94}, {"member": "e⁻ + MoO(NH2) → Mo(NH2)⁻ + O (X = NH2, amido)", "ωB97M-V": 5.81, "PBE0-D3(BJ)": 5.92, "r²SCAN-D4": 6.23, "B2GP-PLYP-D3(BJ)": 6.24, "CCSD(T)": 6.0}, {"member": "e⁻ + MoO(NMe2) → Mo(NMe2)⁻ + O (X = NMe2, dimethylamido)", "note": "In the reference determinant of B2GP-PLYP-D3(BJ), Mo(NMe2)⁻ is a mixture of spins (⟨S²⟩ is 6.49, against 6.00 for a pure quintet), which makes B2GP-PLYP-D3(BJ) less sure.", "ωB97M-V": 5.89, "PBE0-D3(BJ)": 6.04, "r²SCAN-D4": 6.38, "B2GP-PLYP-D3(BJ)": 6.39, "CCSD(T)": 6.13}, {"member": "e⁻ + MoO(OH) → Mo(OH)⁻ + O (X = OH, hydroxo)", "ωB97M-V": 5.77, "PBE0-D3(BJ)": 5.89, "r²SCAN-D4": 6.19, "B2GP-PLYP-D3(BJ)": 6.2, "CCSD(T)": 5.98}, {"member": "e⁻ + MoO(OMe) → Mo(OMe)⁻ + O (X = OMe, methoxo)", "ωB97M-V": 5.87, "PBE0-D3(BJ)": 6.0, "r²SCAN-D4": 6.3, "B2GP-PLYP-D3(BJ)": 6.34, "CCSD(T)": 6.1}, {"member": "e⁻ + MoO(OEt) → Mo(OEt)⁻ + O (X = OEt, ethoxo)", "ωB97M-V": 5.87, "PBE0-D3(BJ)": 6.0, "r²SCAN-D4": 6.31, "B2GP-PLYP-D3(BJ)": 6.34, "CCSD(T)": 6.09}, {"member": "e⁻ + MoO(acac) → Mo(acac)⁻ + O (X = acac, acetylacetonato)", "note": "The methods disagree on the spin of Mo(acac)⁻: the septet is lower in ωB97M-V, by up to 0.02 eV. The relaxed Mo(acac)⁻ is taken as the quintet in every method. The quartet of MoO(acac) lies too close to its doublet to be sure of its spin. Its own record has more doubts.", "ωB97M-V": 6.43, "PBE0-D3(BJ)": 6.12, "r²SCAN-D4": 6.35, "B2GP-PLYP-D3(BJ)": 6.77}, {"member": "e⁻ + MoO(Me-amd) → Mo(Me-amd)⁻ + O (X = Me-amd, N,N'-dimethylacetamidinato)", "note": "CCSD(T) is unsure, since its triples move it by 0.64 eV for this value. The quintet of Mo(Me-amd)⁻ lies too close to its septet to be sure of its spin.", "ωB97M-V": 6.63, "PBE0-D3(BJ)": 6.52, "r²SCAN-D4": 6.72, "B2GP-PLYP-D3(BJ)": 7.0, "CCSD(T)": 6.76}], "agreement": {"margin": 0.05, "all methods": {"on_each_member's_sign": {"agree": 13, "disagree": 0}, "on_each_pair's_order": {"agree": 69, "disagree": 0, "too_close_to_tell": 9}}, "PBE0-D3(BJ) against ωB97M-V": {"on_each_member's_sign": {"agree": 13, "disagree": 0}, "on_each_pair's_order": {"agree": 72, "disagree": 0, "too_close_to_tell": 6}, "mean_difference": 0.0177, "mean_absolute_difference_as_percent_of_the_mean_size": 2.1, "mean_absolute_difference_in_changes_between_members_as_percent_of_their_mean_size": 25.2}, "r²SCAN-D4 against ωB97M-V": {"on_each_member's_sign": {"agree": 13, "disagree": 0}, "on_each_pair's_order": {"agree": 69, "disagree": 0, "too_close_to_tell": 9}, "mean_difference": 0.31, "mean_absolute_difference_as_percent_of_the_mean_size": 5.7, "mean_absolute_difference_in_changes_between_members_as_percent_of_their_mean_size": 30.9}, "B2GP-PLYP-D3(BJ) against ωB97M-V": {"on_each_member's_sign": {"agree": 13, "disagree": 0}, "on_each_pair's_order": {"agree": 72, "disagree": 0, "too_close_to_tell": 6}, "mean_difference": 0.415, "mean_absolute_difference_as_percent_of_the_mean_size": 7.3, "mean_absolute_difference_in_changes_between_members_as_percent_of_their_mean_size": 8.8}, "CCSD(T) against ωB97M-V": {"on_each_member's_sign": {"agree": 12, "disagree": 0}, "on_each_pair's_order": {"agree": 60, "disagree": 0, "too_close_to_tell": 6}, "mean_difference": 0.188, "mean_absolute_difference_as_percent_of_the_mean_size": 3.4, "mean_absolute_difference_in_changes_between_members_as_percent_of_their_mean_size": 9.0}}}]}